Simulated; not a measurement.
{"formula": "K2CuCl4·2H2O", "space_group": "P4_2/mnm", "property": "magnetic ground state among collinear orders", "method": {"name": "r²SCAN", "program": "dft", "known_error": "On insulators without a U in our tests, it told rightly whether a magnet has a net moment or is an antiferromagnet in 124 of 135, missed measured ordered moments by 0.4 μB on average, and gave an order to 9 of 22 that really have none. Its competing phases and elements may have used one too. Put on one zero, their energies agreed within 0.13 meV per atom in nine of ten, but about one magnetic run in fifty ended in another state."}, "notes": ["The moments are spins alone, and a site's is that within a sphere whose radius is about 0.4 of its atom's shortest bond.", "A label such as Cl1 counts that element's sites, in the structure's order."], "caution": "Some of these results are doubtful; see the notes after them.", "structure": {"cell": {"a": 7.433, "c": 7.878}, "sites": [["K", "4d", 0, 0.5, 0.25], ["Cu", "2a", 0, 0, 0], ["O", "4e", 0, 0, 0.2471], ["H", "8j", 0.0757, 0.0757, 0.3201], ["Cl", "4f", 0.2164, 0.2164, 0], ["Cl", "4g", 0.2769, 0.7231, 0]], "relaxed_in": "r²SCAN", "starting_structure": "a measured one from the Crystallography Open Database"}, "values": {"magnetic_order": "ferromagnetic", "kind_of_order_is_decided_in_this_method": true, "net_moment_μB_per_formula_unit": 1.0, "magnetisation_T": 0.054, "site_moments_μB": {"Cu": 0.67, "Cl1": 0.08}, "list_of_orders": [{"order": "parallel spins", "energy_meV_per_magnetic_atom": 0}, {"order": "spins opposed in half of the Cu–Cu pairs at 6.57 Å and none at 7.43 Å", "energy_meV_per_magnetic_atom": 0.7}, {"order": "spins opposed in half of the Cu–Cu pairs at 6.57 Å and half at 7.43 Å", "energy_meV_per_magnetic_atom": 0.8}, {"order": "spins opposed in half of the Cu–Cu pairs at 6.57 Å and all at 7.43 Å", "energy_meV_per_magnetic_atom": 0.9}, {"order": "spins opposed in all of the Cu–Cu pairs at 6.57 Å and none at 7.43 Å", "energy_meV_per_magnetic_atom": 1.4}]}, "ground_state": {"method": "r²SCAN", "program": "dft", "energy_above_hull_meV_per_atom": 3}, "notes_on_the_results": {"notes": ["By their coarse meshes of k-points, the list's energies can be several meV off.", "This is the lowest state found from six collinear starts. The list's distances and energies, per Cu, are from rougher runs with fewer k-points, on the structure relaxed from parallel spins. With the full k-points, and relaxed only where that promised a gain, the best other state of short period lies 0.8 meV per Cu higher. An order that turns over less often, as with two layers up and two down, lies closer to parallel spins, at +0.7 meV per Cu with the full k-points, but isn't counted as the best other state. The list leaves out the state without moments, which lies at +487.", "Without a U, the gap in r²SCAN of a compound with moments on an open d shell can be several times too narrow."]}}